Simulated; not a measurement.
{"formula": "C9H9ClN2O2", "space_group": "P-1", "property": "orbital make-up of the electronic states", "method": {"name": "r²SCAN+rVV10, with Löwdin's projections of the states", "program": "our DFT code", "known_error": "In our tests on 61 crystals, our DFT code and VASP agreed within 0.05 eV on a centre and 1 point on a share nine times in ten, but another choice of orbitals often changes a share by 10 to 60% of itself, and typically moves a centre by 0.1 eV, or by 0.3 for an early metal's d and 0.7 for a metal's p."}, "notes": ["Our DFT code projects the states on free atoms' orbitals, made orthogonal by Löwdin's method, and our own script averages over energy, so counts and shares are approximate.", "A shell's centre is the mean energy of the middle 80% of its filled states, over all its element's atoms, and its marks are the means around their 10% and 90% points. Its count includes its share of the bonds, so a formally empty shell has one too.", "What a shell has below the lowest energy that is counted, as in the 2s bands of N, O and F, is left out, so its count can be short.", "Energies are from the valence-band top, and states are counted down to −12 eV. A shell may have gaps between its marks, so its centre is a mean and needn't be a level. Weight in a distant band can pull a mark far out, and the centre too.", "The shares of the highest filled and the lowest empty state are means over any states that are degenerate with them. Those within 0.3 eV can differ, since a flatter band nearby can outweigh that state.", "The rest of the states lies in shells that aren't named, such as most elements' outer s, or in no orbital, as between the atoms.", "The remaining notes are on the crystal's structure and ground state.", "In a crystal of molecules, the gap in r²SCAN+rVV10 was typically 35 to 45% narrower than by G₀W₀ in our tests."], "values": {"filled_shells": {"C 2p": {"electrons_per_atom": 2.6, "centre_eV": -5.61, "lower_mark_eV": -9.8, "upper_mark_eV": -2.0}, "H 1s": {"electrons_per_atom": 0.7, "centre_eV": -5.59, "lower_mark_eV": -9.9, "upper_mark_eV": -1.9}, "O 2p": {"electrons_per_atom": 4.6, "centre_eV": -3.53, "lower_mark_eV": -6.8, "upper_mark_eV": -0.5}, "N 2p": {"electrons_per_atom": 3.2, "centre_eV": -4.33, "lower_mark_eV": -8.9, "upper_mark_eV": -0.5}, "Cl 3p": {"electrons_per_atom": 5.0, "centre_eV": -3.58, "lower_mark_eV": -7.0, "upper_mark_eV": -1.8}}, "shares_within_0.3_eV_of_the_valence_band_top_percent": {"N 2p": 38, "C 2p": 36, "O 2p": 15, "H 1s": 8, "Cl 3p": 1, "the rest": 2}, "shares_within_0.3_eV_of_the_conduction_band_bottom_percent": {"C 2p": 67, "O 2p": 17, "N 2p": 8, "H 1s": 2, "Cl 3p": 1, "the rest": 4}, "shares_of_the_highest_filled_state_percent": {"C 2p": 37, "N 2p": 36, "O 2p": 16, "H 1s": 9, "Cl 3p": 1, "the rest": 2}, "shares_of_the_lowest_empty_state_percent": {"C 2p": 64, "O 2p": 18, "N 2p": 10, "H 1s": 3, "Cl 3p": 2, "the rest": 4}}, "structure": {"cell": {"a": 6.885, "b": 7.263, "c": 9.334, "alpha": 69.37, "beta": 88.15, "gamma": 88.46}, "sites": [["C", "2i", 0.0969, 0.0952, 0.2944], ["C", "2i", 0.1671, 0.1407, 0.1377], ["C", "2i", 0.1941, 0.3359, 0.042], ["C", "2i", 0.2257, -0.0003, 0.0725], ["C", "2i", 0.2408, 0.4341, 0.5665], ["C", "2i", 0.2623, 0.3843, 0.8927], ["C", "2i", 0.2847, 0.226, 0.8338], ["C", "2i", 0.341, 0.5815, 0.8211], ["C", "2i", 0.3738, 0.0965, 0.6328], ["H", "2i", 0.1002, 0.9387, 0.3691], ["H", "2i", 0.1388, 0.5144, 0.6149], ["H", "2i", 0.1694, 0.3898, 0.4815], ["H", "2i", 0.1707, 0.4502, 0.0908], ["H", "2i", 0.252, 0.0181, 0.6104], ["H", "2i", 0.2922, 0.6859, 0.8783], ["H", "2i", 0.3609, 0.5301, 0.5112], ["H", "2i", 0.4563, 0.1629, 0.5261], ["H", "2i", 0.4637, -0.0082, 0.7184], ["O", "2i", 0.0349, 0.2203, 0.3451], ["O", "2i", 0.4607, 0.6304, 0.7159], ["N", "2i", 0.2807, 0.0362, 0.9307], ["N", "2i", 0.307, 0.255, 0.6851], ["Cl", "2i", 0.2256, 0.751, 0.1879]], "relaxed_in": "r²SCAN+rVV10", "starting_structure": "a measured one from the Crystallography Open Database"}, "ground_state": {"method": "r²SCAN+rVV10", "program": "our DFT code", "energy_above_hull_meV_per_atom": 315, "magnetic_order": "none"}, "notes_on_the_results": {"notes": ["The remaining notes are on the crystal's structure and ground state.", "Its volume ends 7% smaller than in the measured structure from which it began. The calculation leaves out thermal and zero-point expansion."]}, "run_times": {"this_property": ["Our DFT code, r²SCAN+rVV10 single point with density of states (46 atoms, 48 k-points, 448-point k-mesh for the density of states): 84 s on 16 vCPUs (AMD EPYC)."]}}